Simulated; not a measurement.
{"reaction": "[Cu(HS)(H₂O)₄]⁺ + e⁻ ⇌ [Cu(HS)(H₂O)] + 3 H₂O", "what": "Reduction of Cu(II) with 1 × sulfide, at a net charge of +1, to Cu(I), with no proton", "ligand": {"name": "sulfide", "as_a_neutral_molecule": "H₂S", "SMILES_without_its_movable_protons,_and_with_its_donors_numbered": "[S-2:1]"}, "about": "An equilibrium in water at 25 °C and infinite dilution, of the sort that decides what wet etches, cleans and polishes dissolve and keep in solution. A complex here has one central atom, and is given in its lowest form found, with whatever number of bound waters that has. Ions and ligands are crossed to fill series, so many of these species would really precipitate, polymerise or react further, or form too slowly to be seen, and none of that is considered.", "series": ["Reduction of M(II) with 1 × sulfide, at a net charge of +1, to M(I), with no proton", "Reduction of Cu(II) with 1 × L, at a net charge of +1, to Cu(I), with no proton", "Reduction of Cu(II) with n × sulfide, at a net charge of +2 − n, to Cu(I), with no proton", "Reduction of Cu(II) with 1 × sulfide, at a net charge of q, to Cu(I), with no proton"], "method": {"solvent": "There are two models of the water, both inside a continuum. The fuller one gives each solute 12 explicit outer waters, beyond any that are bound to its centre. The other has no outer waters. The continuum has no hydrogen bonds, and hydrates small or highly charged ions too weakly, so without outer waters a reaction that neutralises charge is often too favourable by many powers of ten.", "structures": "The learned potential OrbMol-v2, with a cheap continuum and corrections from DFT, searched the number of bound waters, the donors, the protons' places, the shape and the conformation. The lowest forms were then relaxed in B3LYP-D4 by PySCF, in C-PCM water with SMD's radii, with def2-SVP on H to F, def2-TZVP on heavier atoms (less the main groups' f functions), and diffuse functions on N, chalcogens and halogens. They were ranked by their free energy in ωB97M-V, the main method, less 8 kJ/mol for each bound water, which is our estimate of its gain from outer waters. The lowest was given outer waters, as were any close second and any likely form with one or two more bound waters, which may last only among outer ones. The lowest of those was then taken, by that method and the potential's vibrations, or by DFT's own where those were in doubt. It's used in every method. The model with no outer waters uses the form from which that cluster was begun, which needn't be its own lowest. Except under its clusters, a species is described below as it is with no outer waters.", "outer_waters": "The learned potential searched about 250 arrangements of the outer waters on that form, and B3LYP-D4 relaxed the whole of the likeliest cluster in which the solute keeps its protons and ligands. Its vibrations are from one-sided differences of DFT's forces, less the potential's estimate of their anharmonic error. A solute X has the chemical potential of X(H₂O)₁₂, less that of (H₂O)₁₂ at a twelfth of the liquid's concentration. One minimum so stands for the liquid's many arrangements. Bound waters may come off as it relaxes, which leaves more than 12 outer ones, and those further ones are subtracted at water's own chemical potential. The solute's conformation isn't searched again among the waters, so it may keep an inner hydrogen bond that they would really open. A free ligand, or an ion with only water's ligands, usually has the mean of two or three independent searches. Any CCSD(T) value with outer waters is ωB97M-V's, plus what CCSD(T) changes in the reaction without them, in which each proton is for this counted as H₃O⁺ less H₂O. There is none if a species has another form among the waters.", "free_energies": "All methods share the terms for nuclear motion: a rigid rotor with B3LYP-D4's unscaled harmonic vibrations, from differences of its forces, with Grimme's free-rotor entropy for modes under about 100 cm⁻¹. Small imaginary wavenumbers, which waters' nearly free turns often give, count as real. The terms include the spin's multiplicity and the symmetry number, which for a complex and its clusters is that of its donors on the nearest ideal polyhedron, halved if it's chiral and its ligand isn't. A linear complex has the whole molecule's, if that is larger. Other forms, conformers and orbital degeneracy aren't counted. Solutes are at 1 mol/L, and water is the pure liquid.", "energies": "Final energies are single points by PySCF, in the def2-TZVPD basis with density fitting, in SMD's continuum of water at 25 °C, with SMD18's radii for Br and I and at least 2 Å for each metal. Elements past Kr have def2's scalar-relativistic core potentials, and there is no other relativity, no spin–orbit coupling and no counterpoise correction. The second continuum is C-PCM, with 1.2 times the van der Waals radii (1.32 Å for H, and at least 2.4 Å for metals) and no surface tensions. The values in a vacuum are on the same structures. There most ions with two or more negative charges don't bind their last electrons, which only the basis holds in. ωB97M-V was repeated in def2-QZVPPD, as a check of the basis. Psi4 repeated ωB97M-V as a second code, with PCMSolver's IEF-PCM on the same spheres, in the median of five tilings. It began from PySCF's orbitals in a small basis, and took from PySCF SMD's surface tensions and any core potentials' integrals. Open shells are unrestricted. Several fillings of the centre's open shell were tried where its levels lie close.", "water": "With outer waters, a water molecule's chemical potential is the step from (H₂O)₁₂ to (H₂O)₁₃, by the means of about 16 searches of each. Without them, it's that of one molecule in the continuum, at 55.34 mol/L.", "protons": "With outer waters, the proton's chemical potential is calculated, as the step from (H₂O)₁₂ to H⁺(H₂O)₁₂. Without them it isn't calculated: its hydration free energy is −1112.5 kJ/mol, which Tissandier and colleagues derived from measurements (as given by Kelly, Cramer and Truhlar, J. Phys. Chem. B 111, 408).", "electrons": "The electron is at the standard hydrogen electrode, with H₂ gas at 1 bar calculated in the same method.", "properties": "Charges, spins and Wiberg's bond orders are of ωB97M-V's orbitals in SMD, in intrinsic atomic orbitals that are built on the free atoms' Hartree–Fock orbitals. The frontier levels are that calculation's too, where the lowest empty one is often a diffuse state, and the dipole is about the centre of mass.", "tests": "Of 464 species that were searched again with twice the starts, 13 came out over 14 kJ/mol lower with outer waters, which is 2.5 powers of ten in a constant, and 13 as much higher. The largest fall was 25 kJ/mol. Of 925 searches of outer waters on ions that had several, 1 ended over 25 kJ/mol above their middle one, or the lower of two. Such a stray is left out, but wouldn't be noticed in a complex with a ligand, which nearly always has only one. In 189 reactions with no outer waters, ωB97M-V/def2-QZVPPD was 2.9 kJ/mol from the main method on average (4.2% of their free energies' mean size). In 189 reactions with no outer waters, ωB97M-V by Psi4 was 0.9 kJ/mol from the main method on average (1.3% of their free energies' mean size).", "runs": "The runs below include those on rival forms, whose warnings needn't apply to the forms that are used."}, "results": [{"model": "with 12 outer waters", "equation": "[Cu(HS)(H₂O)₄]⁺ + e⁻ ⇌ [Cu(HS)(H₂O)] + 3 H₂O", "known_error": "Against 76 potentials that were measured, or follow from measured constants, ωB97M-V's values with 12 outer waters were 0.20 V off on average (34% of their mean size), with a mean error of +0.12. The other methods' average misses were: PBE0-D3(BJ) 0.19, r²SCAN-D4 0.31, CCSD(T) 0.08 (on 12). Between like-charged cases that differ only in the ion or the ligand, the 104 changes were off by 35% of their measured mean size, and 96% of the 83 of 0.2 V or more had the right sign. Within one oxidation state, the 46 changes were off by 14% of their measured mean size, and 100% of the 35 of 0.2 V or more had the right sign. The check of ωB97M-V, whose marks were 0.3 V, 50% and 85%, was passed. For the 4 with this case's charges, the mean error was +0.19. For the 12 with this ion, the mean error was −0.09, with a standard deviation of 0.09. Too few have this ligand to give an error for those.", "scatter": "Independent searches of one solute's outer waters scatter by about 6 kJ/mol, which here is a standard deviation of about 0.08 in the value.", "standard potential against the hydrogen electrode, in V": {"ωB97M-V": 0.39, "PBE0-D3(BJ)": 0.53, "r²SCAN-D4": 0.24}, "agreement": "The 3 methods agree in sign, and span 0.29, or 74% of ωB97M-V's value. They share the structures and the model of the water, whose errors aren't in that spread."}, {"model": "with no outer waters", "equation": "[Cu(HS)(H₂O)₄]⁺ + e⁻ ⇌ [Cu(HS)(H₂O)] + 3 H₂O", "known_error": "Against 76 potentials that were measured, or follow from measured constants, ωB97M-V's values with no outer waters were 0.47 V off on average (83% of their mean size), with a mean error of +0.43. The other methods' average misses were: PBE0-D3(BJ) 0.36, r²SCAN-D4 0.27, LC-ωPBE-D3(BJ) 0.44, CCSD(T) 0.29 (on 12). Between like-charged cases that differ only in the ion or the ligand, the 104 changes were off by 29% of their measured mean size, and 99% of the 83 of 0.2 V or more had the right sign. Within one oxidation state, the 46 changes were off by 18% of their measured mean size, and 100% of the 35 of 0.2 V or more had the right sign. The check of ωB97M-V, whose marks were 0.3 V, 50% and 85%, was missed. For the 4 with this case's charges, the mean error was +0.48. For the 12 with this ion, the mean error was +0.38, with a standard deviation of 0.18. Too few have this ligand to give an error for those.", "standard potential against the hydrogen electrode, in V": {"ωB97M-V": 0.94, "PBE0-D3(BJ)": 0.75, "r²SCAN-D4": 0.46, "LC-ωPBE-D3(BJ)": 0.94}, "agreement": "The 4 methods agree in sign, and span 0.48, or 51% of ωB97M-V's value. They share the structures and the model of the water, whose errors aren't in that spread.", "in_another_continuum": {"ωB97M-V in C-PCM": 1.02}, "repeats": {"ωB97M-V": 0.94, "ωB97M-V/def2-QZVPPD": 0.891, "ωB97M-V by Psi4": 0.938}}], "free_energy's_parts_kJ_per_mol, with H₂ as the reductant": {"ωB97M-V energy in a vacuum": 947.7, "ωB97M-V SMD solvation": 175.8, "the protons' cited hydration": -1112.5, "B3LYP-D4 nuclear motion, with spin and symmetry": -101.6, "total with no outer waters": -90.7, "ωB97M-V change to the model with outer waters": 53.1, "total with 12 outer waters": -37.6}, "species": [{"species": "[Cu(HS)(H₂O)₄]⁺", "spin": "doublet", "spins_tried": ["doublet"], "ωB97M-V_⟨S²⟩": 0.753, "coordination_number": 5, "shape": "square pyramidal", "opposite_each_other": ["HS and H₂O", "H₂O and H₂O"], "bonds_to_the_centre": [{"donor": "HS", "B3LYP-D4_lengths_Å": [2.293], "ωB97M-V_bond_orders": [0.51]}, {"donor": "H₂O", "B3LYP-D4_lengths_Å": [2.054, 2.054, 2.078, 2.281], "ωB97M-V_bond_orders": [0.16, 0.16, 0.12, 0.07]}], "ωB97M-V_charges_e": {"Cu": 1.3, "HS": -0.61, "H₂O, on average": 0.08}, "ωB97M-V_spin_on_the_centre": 0.66, "most_positive_proton": {"on": "O", "ωB97M-V_charge_e": 0.438, "B3LYP-D4_bond_length_Å": 0.973}, "ωB97M-V_levels_eV": {"highest filled": -8.831, "lowest empty": -1.154}, "ωB97M-V_dipole_D": 11.88, "ωB97M-V_SMD_solvation_energy_kJ_per_mol": -346.7, "B3LYP-D4_zero_point_energy_kJ_per_mol": 280.9, "symmetry_number": 1, "searched": {"relaxations by the learned potential": 132, "constitutions ranked by DFT": 7, "forms that DFT began to relax": 6}, "other_forms": [{"form": "[Cu(HS)(H₂O)₅]⁺", "spin": "doublet", "shape": "octahedral", "donors": {"HS": 1, "H₂O": 5}, "free_energy_above_it_with_no_outer_waters_kJ_per_mol": {"ωB97M-V": 1.9, "PBE0-D3(BJ)": 4.2, "r²SCAN-D4": 1.3, "LC-ωPBE-D3(BJ)": 7.1}}, {"form": "[Cu(HS)(H₂O)₃]⁺", "spin": "doublet", "shape": "square planar", "donors": {"HS": 1, "H₂O": 3}, "free_energy_above_it_with_no_outer_waters_kJ_per_mol": {"ωB97M-V": 8.1, "PBE0-D3(BJ)": 6.8, "r²SCAN-D4": 10.5, "LC-ωPBE-D3(BJ)": 4.5}}], "B3LYP-D4_harmonic_wavenumbers_cm⁻¹": "43 51 78 85 94 116 134 141 172 180 202 210 229 246 320 343 347 357 434 458 487 504 564 603 646 690 1579 1581 1582 1611 2652 3725 3728 3748 3758 3801 3803 3820 3835", "B3LYP-D4_atoms_Å": "Cu 0.000 0.000 0.000; S 1.954 1.063 0.558; O 1.035 -1.463 -1.003; O -1.179 1.601 0.517; O -0.574 -1.190 1.859; O -1.680 -0.718 -0.991; H 1.659 1.208 1.866; H 0.582 -2.323 -1.031; H 1.896 -1.634 -0.584; H -0.654 2.337 0.875; H -1.829 1.385 1.208; H 0.157 -1.284 2.490; H -0.840 -2.100 1.653; H -1.743 -1.685 -1.059; H -2.525 -0.430 -0.607", "its_clusters_with_outer_waters": [{"hydrogen_bonds_given_to_the_outer_waters": 8, "hydrogen_bonds_taken_from_them": 2, "ωB97M-V_charge_on_them_e": 0.41, "B3LYP-D4_bonds_to_the_centre_Å": {"HS": [2.333], "H₂O": [2.024, 2.047, 2.075, 2.314]}, "ωB97M-V_chemical_potential_less_that_with_no_outer_waters_kJ_per_mol": -17.4}], "the_first_cluster's_B3LYP-D4_atoms_Å": "Cu 0.000 0.000 0.000; S 1.835 1.423 0.232; O 1.233 -1.513 -0.616; O -1.377 1.471 0.195; O -0.320 -0.867 2.121; O -1.578 -1.139 -0.720; H 1.488 1.893 1.447; H 0.767 -2.388 -0.579; H 2.021 -1.589 -0.031; H -1.020 2.401 0.192; H -1.848 1.351 1.061; H 0.489 -0.908 2.680; H -0.624 -1.807 2.070; H -1.346 -2.095 -0.747; H -2.389 -1.080 -0.154; O -0.005 4.443 2.798; H 0.226 3.601 3.252; H 0.737 5.039 2.980; O -3.724 -3.364 2.472; H -4.056 -3.144 3.356; H -3.823 -2.534 1.947; O -0.430 -3.616 -0.457; H -0.455 -4.481 -0.892; H -0.634 -3.756 0.506; O -3.754 -1.052 0.948; H -3.475 -0.341 1.577; H -4.591 -0.754 0.560; O -2.206 2.255 4.790; H -2.433 1.791 5.610; H -1.227 2.192 4.721; O 0.875 -3.842 4.091; H 1.308 -2.962 3.989; H 0.599 -3.882 5.019; O 3.318 -1.203 1.192; H 4.260 -1.350 1.012; H 3.141 -0.257 0.965; O -0.358 3.966 0.133; H -0.211 4.181 1.090; H 0.519 3.687 -0.185; O -1.017 -3.512 2.132; H -0.456 -3.747 2.908; H -1.968 -3.549 2.396; O -2.465 0.704 2.533; H -2.487 1.255 3.352; H -1.663 0.128 2.603; O 0.492 2.045 4.143; H 0.629 1.236 3.622; H 1.222 2.063 4.781; O 1.975 -1.339 3.563; H 2.360 -0.773 4.249; H 2.604 -1.314 2.801"}, {"species": "[Cu(HS)(H₂O)]", "spin": "singlet", "coordination_number": 2, "shape": "linear", "opposite_each_other": ["HS and H₂O"], "bonds_to_the_centre": [{"donor": "HS", "B3LYP-D4_lengths_Å": [2.159], "ωB97M-V_bond_orders": [0.47]}, {"donor": "H₂O", "B3LYP-D4_lengths_Å": [1.956], "ωB97M-V_bond_orders": [0.16]}], "ωB97M-V_charges_e": {"Cu": 0.62, "HS": -0.72, "H₂O": 0.1}, "most_positive_proton": {"on": "O", "ωB97M-V_charge_e": 0.444, "B3LYP-D4_bond_length_Å": 0.973}, "ωB97M-V_levels_eV": {"highest filled": -8.357, "lowest empty": 0.545}, "ωB97M-V_dipole_D": 10.26, "ωB97M-V_SMD_solvation_energy_kJ_per_mol": -78.6, "B3LYP-D4_zero_point_energy_kJ_per_mol": 86.4, "symmetry_number": 1, "searched": {"relaxations by the learned potential": 132, "constitutions ranked by DFT": 7, "forms that DFT began to relax": 6}, "other_forms": [{"form": "[Cu(HS)(H₂O)₂]", "spin": "singlet", "shape": "T-shaped", "donors": {"HS": 1, "H₂O": 2}, "free_energy_above_it_with_no_outer_waters_kJ_per_mol": {"ωB97M-V": 6.1, "PBE0-D3(BJ)": 7.6, "r²SCAN-D4": 2.9, "LC-ωPBE-D3(BJ)": 8.3}}], "B3LYP-D4_harmonic_wavenumbers_cm⁻¹": "76 110 115 324 426 443 564 624 1587 2632 3737 3805", "B3LYP-D4_atoms_Å": "Cu 0.000 0.000 0.000; S -0.229 1.564 -1.470; O 0.149 -1.355 1.403; H 1.048 -1.504 1.743; H 0.575 1.017 -2.408; H -0.192 -2.236 1.171", "forms_compared_with_outer_waters": {"about": "Each is from its own search, and as DFT left it. Their free energies are by ωB97M-V and the learned potential's vibrations, and are unsure by about 10 kJ/mol. ", "forms": [{"form": "[Cu(HS)(H₂O)]", "spin": "singlet", "shape": "linear", "donors": {"HS": 1, "H₂O": 1}, "free_energy_kJ_per_mol": 0}, {"form": "[Cu(HS)(H₂O)₂]", "spin": "singlet", "shape": "T-shaped", "donors": {"HS": 1, "H₂O": 2}, "free_energy_kJ_per_mol": 22}]}, "its_clusters_with_outer_waters": [{"hydrogen_bonds_given_to_the_outer_waters": 2, "hydrogen_bonds_taken_from_them": 4, "ωB97M-V_charge_on_them_e": 0.06, "B3LYP-D4_bonds_to_the_centre_Å": {"HS": [2.17], "H₂O": [1.94]}, "ωB97M-V_chemical_potential_less_that_with_no_outer_waters_kJ_per_mol": 1.6}], "the_first_cluster's_B3LYP-D4_atoms_Å": "Cu 0.000 0.000 0.000; S -0.030 1.387 -1.669; O -0.003 -1.222 1.507; H 0.708 -0.893 2.138; H 0.538 2.428 -1.021; H 0.310 -2.134 1.193; O -2.046 0.515 2.649; H -1.550 -0.240 2.279; H -2.804 0.121 3.109; O 3.154 -2.400 3.944; H 2.641 -1.563 3.810; H 3.540 -2.338 4.831; O 3.120 0.132 -1.244; H 2.204 0.392 -1.473; H 3.083 -0.837 -1.071; O 4.727 -1.760 1.716; H 4.486 -0.809 1.654; H 4.269 -2.067 2.530; O -1.096 -2.920 3.756; H -0.903 -2.282 3.045; H -1.090 -2.389 4.567; O 0.913 -3.540 0.723; H 1.136 -3.935 1.601; H 1.772 -3.273 0.317; O 3.230 -2.538 -0.405; H 3.736 -3.143 -0.969; H 3.825 -2.332 0.367; O 0.021 1.574 4.192; H -0.167 1.469 5.137; H -0.781 1.235 3.730; O 3.648 0.803 1.343; H 3.436 0.671 0.381; H 4.097 1.659 1.407; O 1.284 -4.365 3.337; H 1.978 -3.725 3.618; H 0.441 -3.928 3.593; O 1.812 -0.193 3.130; H 1.257 0.489 3.585; H 2.437 0.284 2.534; O -2.762 2.065 0.347; H -2.036 1.870 -0.277; H -2.538 1.539 1.144"}], "run_times": ["a search by a learned potential (OrbMol-v2, with a cheap continuum), with single points and forces by B3LYP-D4 in C-PCM water in PySCF, 2 runs (12 to 18 atoms): 114 to 244 s each on 8 vCPUs (AMD EPYC, Intel Xeon).", "relaxation of the likeliest forms by B3LYP-D4 in C-PCM water, in PySCF (18 atoms): 497 s on 8 vCPUs (AMD EPYC).", "a search by a learned potential (OrbMol-v2, with a cheap continuum), with single points by B3LYP-D4 in C-PCM water in PySCF (3 atoms): 18 s on 8 vCPUs (AMD EPYC).", "relaxation of the likeliest forms by B3LYP-D4 in C-PCM water, in PySCF, 2 runs (3 to 12 atoms): 17 to 274 s each on 4 vCPUs (AMD EPYC).", "vibrations by B3LYP-D4 in C-PCM water, in PySCF, 4 runs (2 to 9 atoms): 5 to 126 s each on 4 vCPUs (AMD EPYC).", "def2-TZVPD single points in PySCF, in four functionals in SMD water, and in ωB97M-V also in C-PCM and a vacuum, 10 runs (2 to 18 atoms): 5 to 619 s each on 4 vCPUs (AMD EPYC, Intel Xeon).", "vibrations by B3LYP-D4 in C-PCM water, in PySCF, 3 runs (12 to 18 atoms): 112 to 580 s each on 16 vCPUs (AMD EPYC).", "a search of outer waters by a learned potential (OrbMol-v2, with a cheap continuum), 4 runs (42 to 54 atoms): 588 to 1,286 s each on 32 vCPUs (AMD EPYC).", "relaxation with outer waters by B3LYP-D4 in C-PCM water, in PySCF, 4 runs (42 to 54 atoms): 667 to 2,448 s each on 16 vCPUs (AMD EPYC, Intel Xeon).", "def2-TZVPD single points in PySCF, in three functionals in SMD water, 3 runs (45 to 54 atoms): 728 to 1,612 s each on 16 vCPUs (AMD EPYC).", "vibrations with outer waters by B3LYP-D4 in C-PCM water, in PySCF, 4 runs (42 to 51 atoms): 1,477 to 1,944 s each on 32 vCPUs (Intel Xeon).", "a search for forms with more bound waters by a learned potential (OrbMol-v2, with a cheap continuum), with single points by B3LYP-D4 in C-PCM water in PySCF (12 atoms): 30 s on 8 vCPUs (Intel Xeon).", "def2-TZVPD single points in PySCF, in three functionals in SMD water (42 atoms): 1,163 s on 8 vCPUs (AMD EPYC).", "relaxation by B3LYP-D4 in C-PCM water, in PySCF (2 atoms): 17 s on 4 vCPUs (AMD EPYC).", "ωB97M-V/def2-QZVPPD single point in SMD water, in PySCF, 4 runs (2 to 15 atoms): 5 to 313 s each on 4 vCPUs (AMD EPYC)."]}